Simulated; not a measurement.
{"formula": "HfFeB4", "space_group": "Cmmm", "property": "altermagnetism and spin splitting", "method": {"name": "r²SCAN", "program": "dft", "known_error": "Its classing of a given order agreed with a second analysis for all 137 antiferromagnets in our tests, so it is as sure as the calculated order and structure."}, "notes": ["The values leave out spin–orbit coupling.", "The remaining notes are on the crystal's structure and ground state.", "r²SCAN puts the magnetic metals Cr, Fe and Co too low in energy beside many of their compounds, so one that has been made can seem unstable, most of all where that element is among its competing phases.", "r²SCAN can give a metal moments that are too large, or that the real one lacks, and can choose the wrong order."], "structure": {"cell": {"a": 7.072, "b": 9.02, "c": 3.241}, "sites": [["Hf", "4i", 0, 0.1984, 0], ["Fe", "4g", 0.3203, 0, 0], ["B", "4h", 0.1217, 0, 0.5], ["B", "4j", 0, 0.4068, 0.5], ["B", "8q", 0.2239, 0.3419, 0.5]], "relaxed_in": "r²SCAN", "starting_structure": "a calculated one, made by putting other elements into a structure from the Materials Project or the Crystallography Open Database and relaxing it with the learned potential PET-OMat"}, "values": {"is_altermagnet": false, "largest_spin_moment_within_a_sphere_μB": 1.07}, "ground_state": {"method": "r²SCAN", "program": "dft", "energy_above_hull_meV_per_atom": 15, "magnetic_order": "antiferromagnetic"}, "notes_on_the_results": {"notes": ["In the calculated order, spins are parallel out to 2.54 Å, and opposed in all of the Fe–Fe pairs at 3.24 Å and in all at 4.12 Å. The real crystal's pattern can be another.", "It isn't an altermagnet, since a translation takes one spin's atoms to the other's, which makes the two spins' bands the same at every k-point. None of the orders that were searched is one."]}}